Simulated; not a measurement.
{"formula": "BiGaF6", "space_group": "R-3", "property": "refractive index and optical absorption", "method": {"name": "r²SCAN by independent particles, moved to HSE06's gap, without excitons, local fields, phonons or spin–orbit coupling", "program": "dft", "known_error": "In our tests on 54 crystals with direct gaps over 1.2 eV, it missed the refractive index measured below the gap by 3% on average, while Abbe numbers were about a quarter too high, and absorption near the edge was often only half the measured."}, "notes": ["If p, d or f levels of Bi form a band edge, spin–orbit coupling mixes them, which can shrink the spread between polarisations.", "The onsets share the error of HSE06's gap. In our tests on 56 compounds of Tl, Pb or Bi, HSE06 without spin–orbit coupling missed the measured gap by 0.5 eV on average, and was usually too wide.", "Coordinates of k are in the reciprocal axes of the conventional cell.", "The remaining notes are on the crystal's structure and ground state.", "Without spin–orbit coupling, the gap in r²SCAN of a compound of Pb, Bi or Po can be far wider than the real one, as it is in PbTe and Bi₂Te₃.", "With spin–orbit coupling a gap in r²SCAN is usually too narrow, so it needn't be nearer the real one than the gap without."], "caution": "Some of these results are doubtful; see the notes after them.", "values": {"refractive_index_at_long_wavelengths": 1.6, "electronic_permittivity": 2.56, "refractive_index_at_589_nm": 1.62, "birefringence_at_long_wavelengths": 0.004, "birefringence_at_589_nm": 0.004, "abbe_number": 46, "onset_of_direct_absorption_at_1_per_μm_eV": 6.68, "onset_above_band_gap_eV": 0.24, "onset_of_direct_absorption_at_10_per_μm_eV": 6.91, "direct_absorption_at_589_nm_per_μm": 0, "efficiency_of_an_ideal_solar_cell_0.5_μm_thick_by_direct_absorption_percent": 0.0}, "structure": {"cell": {"a": 5.265, "c": 14.529}, "sites": [["Bi", "3a", 0, 0, 0], ["Ga", "3b", 0, 0, 0.5], ["F", "18f", 0.0048, 0.2946, 0.5758]], "relaxed_in": "r²SCAN", "starting_structure": "a calculated one from the Alexandria database"}, "ground_state": {"method": "r²SCAN", "program": "dft", "energy_above_hull_meV_per_atom": 40, "magnetic_order": "none"}, "notes_on_the_results": {"notes": ["Every transition is moved up by 0.97 eV, which makes the least direct gap 6.67 eV, as in HSE06. The band gap in HSE06 is 6.44 eV, and without phonons nothing is absorbed between the two.", "The transition across r²SCAN's least direct gap, at the zone-boundary point k = (0, 0, 1.5), is allowed: its Kane energy 2|p|²/m is 2.69 eV, as a mean over polarisations (0.00 across c and 8.1 along c).", "Some polarisation reaches 1 per μm at 6.67 eV, and at 6.88 eV all of them do, a spread of 0.21 eV. By axis, it is first reached at 6.88 eV across c and 6.67 eV along c.", "Up to 14 eV, the mean ε₂, smoothed, has peaks of 3.5 at 7.2 eV, 3.5 at 8.0 eV and 3.3 at 9.9 eV.", "Spin–orbit coupling, which is left out, narrows the least direct gap by 0.73 eV, and may move the onsets by as much."]}, "run_times": {"this_property": ["HSE06 single point with band energies (8 atoms, 50 k-points, bands at 2 k-points): 10 s on 16 vCPUs (AMD EPYC).", "r²SCAN single point with independent-particle optics, 2 runs (8 atoms, 162 k-points): 7 s (1 k-point for the optics, 18 empty bands) and 5.9 min (27 empty bands) on 4 vCPUs (AMD EPYC).", "Together these used 27 vCPU-minutes."]}}